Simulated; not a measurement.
{"formula": "K2Tl2Te2Se", "space_group": "C2/m", "property": "orbital make-up of the electronic states", "method": {"name": "r²SCAN+rVV10, with Löwdin's projections of the states", "program": "our DFT code", "known_error": "In our tests on 61 crystals, our DFT code and VASP agreed within 0.05 eV on a centre and 1 point on a share nine times in ten, but another choice of orbitals often changes a share by 10 to 60% of itself, and typically moves a centre by 0.1 eV, or by 0.3 for an early metal's d and 0.7 for a metal's p."}, "notes": ["Our DFT code projects the states on free atoms' orbitals, made orthogonal by Löwdin's method, and our own script averages over energy, so counts and shares are approximate.", "A shell's centre is the mean energy of the middle 80% of its filled states, over all its element's atoms, and its marks are the means around their 10% and 90% points. Its count includes its share of the bonds, so a formally empty shell has one too.", "Energies are from the Fermi level, and states are counted down to −17 eV. A shell may have gaps between its marks, so its centre is a mean and needn't be a level. Weight in a distant band can pull a mark far out, and the centre too.", "Densities of states are of both spins, and are converged to about 5%, except beside narrow peaks and in dips. Those at the Fermi level are averaged over about 0.1 eV, so beside a steep edge they take in its tail.", "The empty d shell of K isn't projected on, though those of Ca, Sr and Ba are. So the other atoms' figures take in part of that weight, and can read up to about a fifth higher than they would beside one of those three.", "The rest of the states lies in shells that aren't named, such as most elements' outer s, or in no orbital, as between the atoms. Most metals' empty p shells aren't projected on, so their neighbours' counts and shares take in part of that weight.", "These states are calculated without spin–orbit coupling, which would split Se 4p, Te 5p and Tl 6p."], "caution": "The crystal's structure or ground state is in some doubt; see the notes after the results.", "structure": {"cell": {"a": 15.576, "b": 4.558, "c": 8.595, "beta": 120.54}, "sites": [["K", "4i", 0.4665, 0, 0.2361], ["Tl", "4i", 0.1947, 0, 0.2803], ["Te", "4i", 0.157, 0, 0.6142], ["Se", "2a", 0, 0, 0]], "relaxed_in": "r²SCAN+rVV10", "starting_structure": "a calculated one from the Alexandria database"}, "values": {"filled_shells": {"K 3p": {"electrons_per_atom": 6.0, "centre_eV": -14.38, "lower_mark_eV": -14.5, "upper_mark_eV": -14.3}, "Tl 6s": {"electrons_per_atom": 1.6, "centre_eV": -5.65, "lower_mark_eV": -8.4, "upper_mark_eV": -1.1}, "Tl 6p": {"electrons_per_atom": 1.4, "centre_eV": null, "lower_mark_eV": null, "upper_mark_eV": -1.5}, "Te 5s": {"electrons_per_atom": 1.8, "centre_eV": -10.76, "lower_mark_eV": -12.1, "upper_mark_eV": -8.3}, "Te 5p": {"electrons_per_atom": 4.6, "centre_eV": -2.0, "lower_mark_eV": -4.5, "upper_mark_eV": -0.7}, "Se 4p": {"electrons_per_atom": 4.8, "centre_eV": -2.09, "lower_mark_eV": -4.6, "upper_mark_eV": -1.3}}, "states_at_the_fermi_level_per_eV_per_atom": 0.029, "mean_states_per_eV_per_atom_in_ranges_from_the_fermi_level": {"−1.5 to 0 eV": 0.46, "−0.3 to 0 eV": 0.19, "0 to 0.3 eV": 0.032, "0 to 1.5 eV": 0.19}, "shares_at_the_fermi_level_percent": {"Te 5p": 66, "Tl 6s": 21, "Tl 6p": 6, "Se 4p": 2, "Te 5s": 1, "the rest": 5}, "states_at_the_fermi_level_per_eV_per_atom_of_its_element": {"Tl 6s": 0.021, "Tl 6p": 0.006, "Te 5s": 0.001, "Te 5p": 0.067, "Se 4p": 0.004}}, "ground_state": {"method": "r²SCAN+rVV10", "program": "our DFT code", "energy_above_hull_meV_per_atom": 59, "magnetic_order": "none"}, "notes_on_the_results": {"notes": ["Part of Tl 6p lies far down, among the s bands, which pull its lower mark down to −11.5 eV, and can pull its centre too, which comes out at −4.09 eV, so neither is given as a value.", "Within 1.5 eV of the Fermi level the density of states, per eV and atom and averaged over about 0.1 eV, is highest (1.44) at −1.45 eV. It stays above half of that from −2.83 to −1.27 eV, which reaches beyond those 1.5 eV. Within 1.5 eV of the Fermi level it is lowest (0.000) at the upper end of that range.", "The remaining notes are on the crystal's structure and ground state.", "The ground state's bands, in r²SCAN+rVV10, touch or overlap only slightly, and that functional can close a real gap.", "Spin–orbit coupling takes the ground state's density of states at the Fermi level from 0.03 to 0.01 per eV per atom."]}, "run_times": {"this_property": ["Our DFT code, r²SCAN+rVV10 single point with density of states (7 atoms, 7×7×7 k-mesh, 16×16×16 k-mesh for the density of states): 58 s on 16 vCPUs (AMD EPYC)."]}}